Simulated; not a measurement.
{"formula": "Na3PS4", "space_group": "P-42_1c", "property": "the electronic and static permittivities, Born charges and optical vibrations at Γ", "method": {"name": "the dielectric response, starting from the crystal as relaxed in revPBE", "program": "our DFT code", "run_in": "revPBE", "as_run": ["Our DFT code calculated the response to a field and the vibrations at Γ by perturbation theory in revPBE, for the relaxed crystal."], "by_quantity": ["birefringence: revPBE, of the electrons alone, at long wavelengths; in size", "refractive index: revPBE, of the electrons alone, at long wavelengths"], "in_general": "Perturbation theory gives the electronic permittivity and, except in most magnets, the Born charges. Where it can't take the ground state's functional, another stands in. Harmonic vibrations give the ions' part. Against measurements, r²SCAN's electronic permittivity was typically 5% off (HSE06's 2%), at worst 31% high or 66% low, and the top frequency 3%. Across 120 crystals, r²SCAN's static permittivity was typically 4% off below 20, and 21% above. Our DFT code gives the electrons' response and force constants. A repeat uses VASP. Our own scripts take slopes where runs give only forces or Berry phases, impose symmetry and sum rules, find the modes, and apply Gonze and Lee's formulas."}, "notes": ["Our DFT code calculated the response to a field and the vibrations at Γ by perturbation theory in revPBE, for the relaxed crystal."], "caution": "Some of these results are doubtful; see the notes after them.", "structure": {"cell": {"a": 7.151, "c": 7.306}, "sites": [["Na", "2a", 0, 0, 0], ["Na", "4d", 0, 0.5, 0.0926], ["P", "2b", 0, 0, 0.5], ["S", "8e", 0.1478, 0.1871, 0.3374]], "relaxed_in": "revPBE", "starting_structure": "a measured one from the Crystallography Open Database"}, "values": {"electronic_permittivity": 3.85, "static_permittivity": 12.5, "refractive_index": 1.961, "birefringence": 0.009, "lowest_optical_vibration_at_Γ_in_cm⁻¹": 19, "highest_vibration_at_Γ_without_the_longitudinal_shift_in_cm⁻¹": 534, "highest_vibration_at_Γ_with_the_longitudinal_shift_in_cm⁻¹": 536}, "notes_on_the_results": {"notes": ["Electronic permittivity ε∞, with the ions held: 3.86 in the plane of a and b and 3.82 along c, with a mean of 3.85. Well below the gap and above the vibrations, the mean gives a refractive index of 1.961, and the birefringence is 0.009, with the lower index for a field along c.", "Born charges in e, as means over directions: Na1 +1.26 (principal values +1.11, +1.11 and +1.55), Na2 +1.21 (principal values +1.05, +1.10 and +1.46), P +2.66, S −1.58 (principal values −2.28, −1.25 and −1.22).", "Static permittivity, with the ions free and the cell held: 12.9 in the plane of a and b and 11.9 along c, with a mean of 12.5. Of the 8.70 that the ions add to the mean, 2.83 comes from the vibration at 59 cm⁻¹ (kinetic energy 76% Na and 20% S), 1.66 from that at 69 cm⁻¹ (83% Na and 13% S) and 1.01 from that at 82 cm⁻¹ (63% S, 26% Na and 11% P). The lowest vibration that adds 0.1 or more is at 19 cm⁻¹ (65% Na and 33% S), and adds 0.12. The polar vibrations' mean frequency, weighted by what each adds and taken over inverse squares, is 69 cm⁻¹.", "Optical vibrations at Γ, without the longitudinal shift, run from 19 to 534 cm⁻¹, and number 45. The lowest one's kinetic energy is 65% Na and 33% S, and the highest one's 66% P and 33% S. With the field that a long polar wave brings, the highest frequency in any direction is 536 cm⁻¹.", "The lowest frequency is too near zero to tell whether the crystal would distort, since for such a vibration a real one under 20 cm⁻¹ can't be told from an imaginary one."], "on_the_method": {"caveats": ["The lowest frequency is too near zero to tell whether the crystal would distort, since for such a vibration a real one under 20 cm⁻¹ can't be told from an imaginary one."]}}, "run_times": {"this_calculation": ["Our DFT code, revPBE DFPT Γ-point phonons, permittivity and Born charges with their ground state (16 atoms, 48 k-points, further k-points of its own for the field's response): 38 s on 16 vCPUs (Intel Xeon)."]}}